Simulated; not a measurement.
{"step": "SiH3CH3* → SiH2CH3* + H*", "covered_by": "F*, 24 in the cell, or 15.7 a nm²", "face": "TaSi₂(10-12)", "about": "Part of a network of reactions for the thermal atomic layer deposition of TaSi2 on itself. The slab was cut from the crystal at rev-vdW-DF2's lattice (a = 4.800, c = 6.586 Å), and is 7.6 Å thick, with its lowest 52% of atoms held and Si outermost. In rev-vdW-DF2 it had the lowest surface energy of 24 endings of 6 low-index faces that aren't polar, each in its smallest cell, at chemical potentials midway between those of the film's equilibria with its two neighbouring solids. In rev-vdW-DF2's tests of this slab with Cl, CO and an adatom, a finer k-mesh than the energies' moved an energy of adsorption by up to 0.009 eV (0.6%), a wider cell (where the site was the same) by 0.01 eV (0.7%), and more held layers by 0.06 eV (3.8%), where the percentages are of those energies' mean size.", "method": "Plane-wave PAW DFT in our DFT code. rev-vdW-DF2 made the structures and vibrations, from starts that learned potentials proposed, and r²SCAN+rVV10, optB88-vdW and RPBE are single points on those structures. optB88-vdW is close kin to rev-vdW-DF2, so their agreement shows little. RPBE has no dispersion, so it binds large fragments too weakly, to the slab and to each other. A star marks what is adsorbed. Energies are electronic, with no zero-point energy unless they say so. PET-MAD ran with D3 dispersion. The slab is Ta27Si60, with its lowest 45 atoms held, in a cell of 1.53 nm² by 25 Å, with a dipole correction. Its k-mesh is 2×2 shifted for structures and 3×3 shifted for energies, which are extrapolated from a Gaussian smearing of 0.2 eV. Each energy had a search for lower electronic states. rev-vdW-DF2's also tested for a magnet, and the other methods have spin only where it found one. In a bond or a structure the slab's atoms are marked (s) and the layer's (l), and z is from the slab's highest atom under the layer alone. Atoms count as bonded within 1.22 times the sum of their covalent radii plus 0.1 Å, and hollows of different stacking aren't told apart. Wavenumbers are with the slab held still, so by the reduced mass the stretch of a bond to one of its atoms is too low, by up to about half where that atom is much the lighter. The layer is held still too, so the stretch of a heavy atom's bond to one of its light atoms can be several times too low. The layer's copies are spectators, and whatever the equation names is added to them. Every structure has that same count, which stay whole on the slab but are arranged anew, and its energy is taken against the layer alone, as its own search arranged it, which needn't be the lowest way. What is added can squeeze the spectators into the rest of a small cell, which can cost more than on a wide face at this coverage. Only a metal atom that is added, bare or in a complex, may bond to spectators, and not if one of its ligands is their like. Any other bond to one counts as another species, and so as another step. Whether such a layer would form, or last at a process's temperature, isn't tested here. Each reactant and product is at its lowest found, in a cell of its own with the whole layer. But SiH3CH3* was sought by landing the free molecule, so a lower form may lie behind a barrier. A path may pass through such a form, and the values still count from the given one.", "the_layer_alone_in_rev-vdW-DF2": {"copies_by_their_bonds": {"F to 1 Si": 12, "F to 1 Si and 1 Ta": 11, "F to 2 Si": 1}, "it_rebuilds_the_face": "It moves atoms of the slab by up to about 1.8 Å."}, "search": "The learned potential PET-MAD began 18 scans and 40 guesses with the bonds half made, tried tops in 112 further arrangements of the spectators, and refined the lowest. DFT tried 3 of its lowest paths, and a lower one may exist. Moves between sites, of the spectators too, are taken to be faster than the step.", "known_errors": ["Against 15 barriers of small molecules on Ru, Rh, Ir and NiAl, derived from measurements (three are those of functionals that match molecular beams, one of them RPBE), the mean absolute error was 0.41 eV (46% of the mean size) in rev-vdW-DF2, 0.50 (55%) in r²SCAN+rVV10, 0.35 (39%) in optB88-vdW and 0.16 (18%) in RPBE. On average rev-vdW-DF2 put the 7 from the gas 0.56 eV (77%) too low, the 5 splittings on the surface 0.29 eV (31%) too low and the 3 recombinations 0.28 eV (22%) too high. In rev-vdW-DF2, 29 differences between them of over 0.2 eV (0.87 on average) were 58% off, and 86% had the right sign. So rev-vdW-DF2 missed our pass mark (0.2 eV and 25%, with differences under 50% off and 85% right in sign). RPBE met it. Trends between faces are barely tested. No measured case had a halogen, a precursor or a large ligand, or was on Mo or a silicide.", "That check is of clean faces. Among spectators only two values were checked, water's binding among O on Ru and CO's barrier to burning among O on Rh (with 0.44 of a layer, against the measured 0.5), and the mean absolute error was 0.18 eV (20% of the mean size) in rev-vdW-DF2, 0.33 (37%) in r²SCAN+rVV10, 0.18 (21%) in optB88-vdW and 0.27 (30%) in RPBE. These are too few for a pass.", "A lower arrangement may exist. A fragment that is no step's reactant has seldom had such a start.", "Of 161 random states and tops on covered faces, a search twice as long from another seed found one lower by over 0.1 eV for 29 (18%), by 1.12 eV at most, and only a higher one for 25. It found one for 1 of the 2 that had none.", "In 14 random cases with no spin in the narrower cells, VASP's r²SCAN+rVV10 gave the saddles' heights over their two ends within 0.008 eV of this program's on average (1.0% of their mean size), and 0.04 eV at worst."], "outcome": "The top is a saddle that was converged on DFT's forces, with a negative curvature along its mode. DFT relaxations from its two sides gave the structures before and after it. Those could stop at 0.05 eV/Å, so either may be a shelf and no true minimum.", "top_above_the_reactants_eV": {"covered": {"rev-vdW-DF2": 0.51, "r²SCAN+rVV10": 0.46, "optB88-vdW": 0.57, "RPBE": 0.59, "range": "0.13 eV, 24% of their mean size (0.11 eV without RPBE)"}}, "top_above_the_free_molecule_eV": {"covered": {"r²SCAN+rVV10": -0.02, "optB88-vdW": 0.19, "RPBE": 1.32, "signs": "too near zero to tell"}, "clean": {"rev-vdW-DF2": -0.77, "r²SCAN+rVV10": -0.84, "optB88-vdW": -0.59, "RPBE": 0.01}}, "top_above_the_products_eV": {"covered": {"r²SCAN+rVV10": 0.8, "optB88-vdW": 0.98, "RPBE": 1.23}, "clean": {"rev-vdW-DF2": 0.67, "r²SCAN+rVV10": 0.78, "optB88-vdW": 0.6, "RPBE": 0.59}}, "reaction_energy_eV": {"covered": {"r²SCAN+rVV10": -0.34, "optB88-vdW": -0.42, "RPBE": -0.64, "signs": "agree"}}, "rise_of_the_top_from_the_clean_face_eV": {"r²SCAN+rVV10": 0.82, "optB88-vdW": 0.79, "RPBE": 1.32, "signs": "agree"}, "rates": {"about": "By transition-state theory, at kT/h over the highest in free energy of the top and the two sides, with no tunnelling, diffusion or count of equivalent paths. Where two fragments meet, a constant is per site, and is to be multiplied by both coverages. The adsorbate's atoms vibrate harmonically on a rigid slab, with imaginary modes and those under 50 cm⁻¹ raised to that, which understates the entropy of what is loosely bound. They leave out the layer's own vibrations and the entropy of its arrangements.", "°C": [200, 300, 400], "forward": {"rev-vdW-DF2_zero_point_change_to_the_top_eV": -0.03, "rev-vdW-DF2_prefactor_over_the_top_at_300_°C_per_s": "3.5e+12", "log10_rate_constant_per_s": {"rev-vdW-DF2": [7.4, 8.3, 8.9], "r²SCAN+rVV10": [7.9, 8.7, 9.3], "optB88-vdW": [6.7, 7.8, 8.5], "RPBE": [6.5, 7.6, 8.4], "range": [1.4, 1.1, 0.9], "range_without_RPBE": [1.2, 0.9, 0.8]}}, "backward": {"rev-vdW-DF2_zero_point_change_to_the_top_eV": -0.03, "rev-vdW-DF2_prefactor_over_the_top_at_300_°C_per_s": "2.8e+12", "log10_rate_constant_per_s": {"rev-vdW-DF2": [2.9, 4.6, 5.8], "r²SCAN+rVV10": [4.2, 5.6, 6.7], "optB88-vdW": [2.2, 4.0, 5.3], "RPBE": [-0.4, 1.9, 3.5], "range": [4.6, 3.7, 3.2], "range_without_RPBE": [2.0, 1.6, 1.4]}}, "from_the_gas": {"about": "Of an ideal gas that is trapped at every collision, and then either leaves or takes this step, on 15 sites a nm². It assumes a free way to where the path begins, which may be a ready hole in the layer, so the real chance may be orders of magnitude lower.", "collisions_per_site_and_s_at_10_Pa": [12000.0, 11000.0, 10000.0], "log10_chance_per_collision_if_the_way_in_is_free": {"rev-vdW-DF2": [-6.4, -5.9, -5.5], "r²SCAN+rVV10": [-4.1, -4.0, -3.9], "optB88-vdW": [-6.4, -5.9, -5.5], "RPBE": [-18.4, -15.8, -13.9], "range": [14.3, 11.8, 10.0], "range_without_RPBE": [2.3, 1.9, 1.6]}}}, "in_rev-vdW-DF2": {"apart": {"SiH3CH3*": "H to 1 Ta", "SiH2CH3*": "Si to 1 Si", "H*": "H to 1 Si and 1 Ta"}, "along_the_path": {"before": {"eV_against_the_top_on_the_structures_mesh": -0.5, "parting_Si5–H8_Å": 1.61, "bonded": "H to 1 Ta"}, "top": {"eV_against_the_top_on_the_structures_mesh": 0.0, "parting_Si5–H8_Å": 1.9, "bonded": "Si to 1 Ta; H to 1 Si and 1 Ta"}, "after": {"eV_against_the_top_on_the_structures_mesh": -0.28, "parting_Si5–H8_Å": 2.74, "bonded": "Si to 1 Si and 1 Ta; H to 1 Si and 1 Ta"}}, "at_the_top": {"bonds_to_the_slab_Å": {"Si5–Ta(s)": [3.29], "H8–Si(s)": [1.76], "H8–Ta(s)": [1.84]}, "own_bonds_Å": {"C1–H2": 1.11, "C1–H3": 1.09, "C1–H4": 1.09, "C1–Si5": 1.87, "Si5–H6": 1.49, "Si5–H7": 1.48, "Si5–H8": 1.9}, "bader_charge_e": -0.1, "bader_charges_e": {"C1": -0.72, "H2": 0.04, "H3": 0.06, "H4": 0.05, "Si5": 2.26, "H6": -0.62, "H7": -0.6, "H8": -0.57}, "work_function_eV": {"the_layer_alone": 6.3, "with_it": 5.92}, "wavenumbers_cm-1": "162i 89 115 142 156 203 288 421 625 656 676 805 842 893 919 1235 1391 1408 1753 2205 2244 2933 3046 3098", "to_the_nearest_spectators_Å": ["H8–F(l) 2.38", "H6–F(l) 2.43", "H4–F(l) 2.49"], "structure_Å": "C1 0.00 0.00 1.62; H2 0.35 0.01 2.67; H3 -1.09 0.03 1.62; H4 0.40 0.89 1.14; Si5 0.67 -1.64 1.01; H6 2.11 -1.76 1.35; H7 -0.10 -2.75 1.61; H8 1.22 -2.80 -0.39; Ta(s) 0.70 -2.57 -2.14; Si(s) 1.65 -4.50 -0.51; F(l) 2.93 -4.24 0.43; F(l) 4.08 -0.33 1.36; F(l) -0.48 1.88 -0.98"}}, "notes": ["The two faces' tops are bound in unlike ways, so their difference includes a change of path.", "In RPBE the reactant lies above the free molecule at this structure, so barriers and rates from that state mean little there."], "doubts": ["The barrier to getting through the layer from the gas has no estimate here, and may be what limits this step."], "notes_on_the_results": {"doubts": ["SiH3CH3*, with the layer, moves an atom of the slab by about 1.78 Å, so it doesn't simply lie on the face as that was cut.", "SiH2CH3*, with the layer, moves an atom of the slab by about 1.79 Å, so it doesn't simply lie on the face as that was cut.", "H*, with the layer, moves an atom of the slab by about 1.8 Å, so it doesn't simply lie on the face as that was cut.", "The top, with the layer, moves an atom of the slab by about 1.77 Å, so it doesn't simply lie on the face as that was cut.", "The top is taken against the reactant's rearranged layer too."]}, "run_times": ["a search for a fragment's layers with the learned potential PET-MAD (123 atoms): 4,101 s on 16 vCPUs (AMD EPYC).", "anneals by molecular dynamics, and relaxations with a learned potential, and not DFT (111 atoms): 147 s on one shared H100.", "relaxations with a learned potential, and not DFT (111 atoms): 2 s on one shared H100.", "rev-vdW-DF2 relaxation of a slab in our DFT code, 5 runs (111 atoms): 88 to 188 s each on 16 vCPUs (AMD EPYC, Intel Xeon).", "rev-vdW-DF2 single point on a slab in our DFT code, with a search for lower electronic states, 6 runs (111 to 119 atoms): 29 to 952 s each on 16 vCPUs (AMD EPYC, Intel Xeon).", "a search for a fragment's poses with the learned potential PET-MAD (95 atoms): 370 s on 16 vCPUs (AMD EPYC).", "a search for a step's saddles with the learned potential PET-MAD, 2 runs (95 to 119 atoms): 787 to 1,988 s each on 16 vCPUs (Intel Xeon).", "a search for a fragment's poses among spectators with the learned potential PET-MAD (119 atoms): 1,732 s on 16 vCPUs (Intel Xeon).", "rev-vdW-DF2 search for a saddle and its ends in our DFT code, with the learned potential PET-MAD choosing the steps (119 atoms): 3,957 s on 16 vCPUs (Intel Xeon).", "r²SCAN+rVV10 single point on a slab in our DFT code, with a search for lower electronic states, 3 runs (111 to 119 atoms): 399 to 582 s each on 16 vCPUs (Intel Xeon).", "optB88-vdW single point on a slab in our DFT code, with a search for lower electronic states, 3 runs (111 to 119 atoms): 70 to 336 s each on 16 vCPUs (AMD EPYC, Intel Xeon).", "RPBE single point on a slab in our DFT code, with a search for lower electronic states, 3 runs (111 to 119 atoms): 65 to 230 s each on 16 vCPUs (AMD EPYC, Intel Xeon).", "rev-vdW-DF2 force constants of an adsorbate by finite differences in our DFT code, 2 runs (119 atoms): 474 to 823 s each on 16 vCPUs (AMD EPYC, Intel Xeon)."]}